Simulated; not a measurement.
{"formula": "Co2Ni3Pt", "space_group": "R-3m", "property": "band gap", "method": {"name": "HSE06, without phonons or spin–orbit coupling", "program": "dft", "known_error": "In our tests HSE06 closed several narrow gaps, of up to 0.3 eV, and an optical one of 0.75 eV. A zero can also be false where the real crystal has a lower symmetry."}, "notes": ["The remaining notes are on the crystal's structure and ground state.", "r²SCAN puts the magnetic metals Cr, Fe and Co too low in energy beside many of their compounds, so one that has been made can seem unstable, most of all where that element is among its competing phases.", "r²SCAN can give a metal moments that are too large, or that the real one lacks, and can choose the wrong order."], "values": {"band_gap_eV": 0.0}, "structure": {"cell": {"a": 5.056, "c": 18.763}, "sites": [["Co", "3a", 0, 0, 0], ["Co", "9e", 0.5, 0, 0], ["Ni", "18h", 0.1647, 0.8353, 0.5585], ["Pt", "6c", 0, 0, 0.2215]], "relaxed_in": "r²SCAN", "starting_structure": "a calculated one from the Alexandria database"}, "ground_state": {"method": "r²SCAN", "program": "dft", "energy_above_hull_meV_per_atom": 35, "band_gap_eV": 0.0, "band_gap_with_spin_orbit_eV": 0.0, "magnetic_order": "ferromagnetic"}, "notes_on_the_results": {"notes": ["Neither spin has a gap at the Fermi level in HSE06."]}, "run_times": {"this_property": ["HSE06 single point with band energies (12 atoms, 128 k-points, bands at 9 k-points, spin-polarised): 23 min on 16 vCPUs (Intel Xeon).", "HSE06 single point (12 atoms, 128 k-points, spin-polarised): 17 min on 16 vCPUs (Intel Xeon).", "Together these used 11 vCPU-hours."]}}